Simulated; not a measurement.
{"formula": "TiTe", "space_group": "P6_3/mmc", "property": "plasma frequency and Fermi velocity", "method": {"name": "r²SCAN", "program": "The DFT code and BoltzTraP2 26.3.1", "known_error": "In our tests on 28 metals, its plasma frequencies missed the measured ones by 13% in the median and were mostly too high, most of all in the magnets Fe and FeSn, at 1.7 and 2.6 times the measured."}, "notes": ["BoltzTraP2 interpolated the bands from 1305 irreducible k-points. The sums over the Fermi surface are at 300 K, without spin–orbit coupling, averaged over magnetic domains. The plasma frequency is Drude's, unscreened. All electrons are taken to have one mean free path λ, which isn't calculated. Correlations that make electrons heavier are left out.", "These are the figures of the magnetic order that is given, and can change much with that order.", "The remaining notes are on the crystal's structure and ground state.", "A real form can lie above another if it is made at high pressure or temperature. DFT can also misrank two forms, as r²SCAN puts rutile above anatase, and hcp Co above bcc."], "caution": "Some of these results are doubtful; see the notes after them.", "structure": {"cell": {"a": 3.929, "c": 6.933}, "sites": [["Ti", "2a", 0, 0, 0], ["Te", "2c", "1/3", "2/3", 0.25]], "relaxed_in": "r²SCAN", "starting_structure": "a measured one from the Crystallography Open Database"}, "values": {"plasma_frequency_eV": 1.58, "rms_fermi_velocity_1e5_m_per_s": 2.28, "resistivity_times_mean_free_path_1e-16_ohm_m2": 49.3, "lowest_plasma_frequency_eV": 1.55, "highest_plasma_frequency_eV": 1.63, "resistivity_times_mean_free_path_along_best_axis_1e-16_ohm_m2": 45.3, "resistivity_times_mean_free_path_along_worst_axis_1e-16_ohm_m2": 51.6}, "ground_state": {"method": "r²SCAN", "program": "dft", "energy_above_hull_meV_per_atom": 57, "magnetic_order": "antiferromagnetic", "kind_of_order_is_decided_in_this_method": false}, "notes_on_the_results": {"notes": ["The plasma frequency is 1.55 eV in the ab plane and 1.63 along c, with a root mean square of 1.58.", "The resistivity times λ is 51.6 × 10⁻¹⁶ Ω m² in the ab plane and 45.3 along c, with a harmonic mean of 49.3.", "A check of the slopes at some points suggests that the interpolation makes the plasma frequency about 4% too low.", "The remaining notes are on the crystal's structure and ground state.", "Its volume ends 13% larger and its cell's c ends 8% longer than in the measured structure from which it began, which is beyond the usual error.", "Another structure of this formula, one built by analogy with a form of ZrTe, in space group Pnma, lies 15 meV per atom below the crystal.", "The magnetic order is undecided, since the states that were compared may fill their orbitals differently. Only some starts reach its moments, and DFT often gives such a metal moments that the real one lacks, so this one's may not be real.", "In its magnetic order, a distortion strains the crystal by up to 0.6%, which is averaged out in the structure that is given."]}, "run_times": {"this_property": ["r²SCAN single point with band energies, 8 runs (8 atoms, 2,000 k-points, spin-polarised): from 33 s (bands at 81 k-points) to 1.7 min (bands at 320 k-points) on 16 vCPUs, summing to 8.1 min.", "BoltzTraP2, band interpolation and Boltzmann transport, 4 runs (8 atoms, 12 bands): from 4 s (81 irreducible k-points) to 10 s (1,305 irreducible k-points) on 4 vCPUs (Intel Xeon), summing to 25 s.", "Together these used 2.2 vCPU-hours."]}}